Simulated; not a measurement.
{"formula": "Mg5Ag4Sn", "space_group": "P4/mmm", "property": "relaxed structure and formation energy", "method": {"name": "r²SCAN", "program": "dft", "known_error": "On alloys and other crystals with few anions or none in our tests, it missed measured formation enthalpies by 0.05 eV per atom and volumes by 1.5% on average. Its competing phases and elements may have used any of our builds. Put on one zero, their energies agreed within 0.13 meV per atom in nine of ten, but about one magnetic run in fifty ended in another state."}, "notes": ["A learned potential took the relaxation's first steps, and DFT finished it. No distortion of lower symmetry was looked for, except any that an order of spins or orbitals brings, so the crystal may be unstable against one.", "The values with spin–orbit coupling rest on a further run, with no atom moved. All the others leave it out.", "The hull is built from a list of measured and predicted phases of these elements, in the same method. Most of those were relaxed by a learned potential and then loosely by DFT, which in a few left the potential's cell as it was.", "In our tests the cohesive energies of 22 transition metals missed by 0.4 eV per atom on average, and a compound carries its elements' errors in proportion.", "The states at the Fermi level are averaged over about 0.1 eV.", "A label such as Mg1 counts that element's sites, in the structure's order.", "The formation energy is relative to hcp Mg, fcc Ag and grey Sn.", "Our list of phases has no other structure of this formula, so none was compared.", "r²SCAN puts grey tin, the reference for Sn, about 0.1 eV per atom too far below white tin, the metal (against the real difference in Mehl et al., arXiv:2010.07168). So a metal's formation energy can be about 0.1 eV too high for each Sn atom, as our fit to measured intermetallics also finds, with a wide scatter. That changes its energy above the hull only where elemental Sn is a competing phase."], "structure": {"cell": {"a": 3.331, "c": 17.251}, "sites": [["Mg", "1a", 0, 0, 0], ["Mg", "2g", 0, 0, 0.1889], ["Mg", "2g", 0, 0, 0.378], ["Ag", "2h", 0.5, 0.5, 0.0948], ["Ag", "2h", 0.5, 0.5, 0.2827], ["Sn", "1d", 0.5, 0.5, 0.5]], "relaxed_in": "r²SCAN", "before_relaxation": {"source": "a calculated one from the Alexandria database", "space_group": "P4/mmm", "cell": {"a": 3.355, "c": 17.424}, "sites": [["Mg", "1a", 0, 0, 0], ["Mg", "2g", 0, 0, 0.1882], ["Mg", "2g", 0, 0, 0.377], ["Ag", "2h", 0.5, 0.5, 0.0947], ["Ag", "2h", 0.5, 0.5, 0.2825], ["Sn", "1d", 0.5, 0.5, 0.5]]}}, "values": {"formation_energy_eV_per_atom": -0.176, "energy_above_hull_meV_per_atom": 34, "cohesive_energy_eV_per_atom": 2.51, "band_gap_eV": 0.0, "states_at_fermi_level_per_eV_per_atom": 0.27, "unenhanced_sommerfeld_coefficient_mJ_per_K2_per_mol_of_atoms": 0.64, "density_g_per_cm3": 5.83, "volume_Å3_per_atom": 19.14, "magnetic_order": "none", "formation_energy_with_spin_orbit_eV_per_atom": -0.177, "band_gap_with_spin_orbit_eV": 0.0, "states_at_fermi_level_with_spin_orbit_per_eV_per_atom": 0.27, "dimensions_of_bonding": 3, "is_polar": false, "nearest_neighbours_Å": {"Mg–Ag": 2.86, "Mg–Sn": 3.16}, "neighbours": {"Mg1": "8 Ag at 2.87 Å and 6 Mg (2 at 3.26 and 4 at 3.33 Å)", "Mg2": "8 Ag at 2.86 Å and 6 Mg (2 at 3.26 and 4 at 3.33 Å)", "Mg3": "4 Ag at 2.87 Å, 4 Sn at 3.16 Å and 5 Mg (1 at 3.26 and 4 at 3.33 Å)", "Ag1": "8 Mg (4 at 2.86 and 4 at 2.87 Å) and 6 Ag (1 at 3.24, 1 at 3.27 and 4 at 3.33 Å)", "Ag2": "8 Mg (4 at 2.86 and 4 at 2.87 Å) and 5 Ag (1 at 3.24 and 4 at 3.33 Å)", "Sn": "8 Mg at 3.16 Å and 4 Sn at 3.33 Å"}, "shortest_distances_of_other_pairs_Å": {"Ag–Sn": 3.75}, "lowest_mixture_of_other_formulas": [{"formula": "MgAg", "space_group": "Pm-3m", "share_of_atoms": 0.7, "formation_energy_eV_per_atom": -0.211, "structure_is_from": "the Materials Project"}, {"formula": "Mg2Sn", "space_group": "Fm-3m", "share_of_atoms": 0.15, "formation_energy_eV_per_atom": -0.26, "structure_is_from": "the Materials Project"}, {"formula": "MgAgSn", "space_group": "F-43m", "share_of_atoms": 0.15, "formation_energy_eV_per_atom": -0.153, "structure_is_by_analogy": true}], "energy_above_that_mixture_meV_per_atom": 34}, "notes_on_the_results": {"notes": ["The relaxed crystal is itself among the listed phases, one from Alexandria.", "No lower state came from starting with parallel spins."]}, "run_times": {"relaxation_and_ground_state": ["The learned potential PET-MAD, first guess at the structure, which DFT may not use (10 atoms): 12 s on 4 vCPUs (AMD EPYC).", "r²SCAN single point, 5 runs (10 atoms): from 6 s (162 k-points, light settings) to 16 s (484 k-points) on 4 vCPUs (AMD EPYC), summing to 62 s.", "r²SCAN relaxation (10 atoms, 256 k-points, 7 steps): 14 s on 16 vCPUs (AMD EPYC).", "r²SCAN single point with band energies (10 atoms, 288 k-points, bands at 141 k-points): 12 s on 16 vCPUs (AMD EPYC).", "r²SCAN single point with density of states (10 atoms, 98 k-points, 784-point k-mesh for the density of states): 17 s on 4 vCPUs (AMD EPYC).", "r²SCAN+SOC single point with density of states (10 atoms, 98 k-points, 784-point k-mesh for the density of states): 18 s on 16 vCPUs (AMD EPYC).", "Together these used 18 vCPU-minutes."]}}